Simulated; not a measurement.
{"formula": "MgNi3C", "space_group": "Pm-3m", "property": "sound speeds, the Debye temperature, and rough estimates of the thermal conductivity", "method": {"name": "Christoffel's equation for sound, starting from the crystal as relaxed in PBE", "program": "dft", "run_in": "PBE", "by_quantity": ["Debye temperature, longitudinal speed of sound, transverse speed of sound: PBE, from the elastic constants"], "in_general": "The elastic constants, from strained cells in the ground state's own method, give the speeds and the Debye temperature. Cahill's model gives the conductivity of a glass, and Slack's formula a rough one for the crystal, with no scattering calculated and the anharmonicity guessed from Poisson's ratio. In our test on 51 measured crystals, with r²SCAN's elastic constants, Slack's was typically off by a factor of 2.6, either way. The ground state's own program gives the stresses. Our own scripts fit the elastic constants to them, and apply the published formulas."}, "structure": {"cell": {"a": 3.819}, "sites": [["Mg", "1a", 0, 0, 0], ["Ni", "3c", 0, 0.5, 0.5], ["C", "1b", 0.5, 0.5, 0.5]], "relaxed_in": "PBE", "starting_structure": "a calculated one from the Materials Project"}, "values": {"longitudinal_sound_speed_of_a_polycrystal_in_km/s": 6.27, "shear_sound_speed_of_a_polycrystal_in_km/s": 2.95, "Debye_mean_of_the_sound_speeds_in_km/s": 3.24, "highest_sound_speed_in_any_direction_in_km/s": 7.04, "lowest_sound_speed_in_any_direction_in_km/s": 2.35, "acoustic_impedance_of_a_polycrystal_in_MRayl": 39.7, "Debye_temperature_from_the_elastic_constants_in_K": 431, "least_lattice_thermal_conductivity_at_300_K_by_Cahill's_model_in_W/(m_K)": 1.13, "lattice_thermal_conductivity_at_300_K_by_Slack's_formula_in_W/(m_K)": null}, "notes_on_the_results": {"notes": ["Sound, from the elastic constants by the DFT code's PBE: in a polycrystal 6.27 km/s lengthwise and 2.95 in shear, from a bulk modulus of 175 GPa, a shear modulus of 55.2 GPa and a density of 6.33 g/cm³. Its acoustic impedance is 39.7 MRayl.", "The three waves' speeds in km/s are 7.04, 2.35 and 2.35 along a. Over all directions they range from 2.35 to 7.04.", "Debye temperature: 431 K, from a mean speed of 3.24 km/s, which is over the single crystal's directions and weights the slowest waves most.", "Cahill's model gives 1.13 W/(m K) at 300 K for the conductivity that its lattice would have as a glass, which is roughly the least that it could have.", "In PBE it is a metal, whose electrons carry and scatter heat, so Slack's estimate is left out."]}, "run_times": {"this_calculation": ["PBE relaxation in a fixed cell for the elastic constants, 2 runs (5 atoms, 18×18×18 k-mesh, 1 step): 6 to 8 s each on 16 vCPUs (AMD EPYC)."]}}